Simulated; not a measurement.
{"formula": "K3RuCl2F6", "space_group": "P-3m1", "property": "relaxed structure and formation energy", "method": {"name": "r²SCAN", "program": "dft", "known_error": "On oxides and halides in our tests, it missed measured formation enthalpies by 0.07 eV per atom and volumes by 1% on average. Its competing phases and elements may have used any of our builds. Put on one zero, their energies agreed within 0.13 meV per atom in nine of ten, but about one magnetic run in fifty ended in another state."}, "notes": ["The hull is built from a list of measured and predicted phases of these elements, in the same method. Most of those were relaxed by a learned potential and then loosely by DFT, which in a few left the potential's cell as it was.", "In our tests the cohesive energies of 22 transition metals missed by 0.4 eV per atom on average, and a compound carries its elements' errors in proportion.", "The formation energy is relative to bcc K, hcp Ru, Cl₂ molecules and F₂ molecules.", "Our list of phases has no other structure of this formula, so none was compared.", "Its gap is called direct or indirect in the zone of the magnetic cell, which is twice as large as the crystal's primitive cell and folds its bands.", "The calculation leaves out spin–orbit coupling, which is strong on Ru, and can change or remove the moments, and with them the order and any gap.", "r²SCAN can choose the wrong magnetic order, or give one to a crystal that really has none."], "caution": "Some of these results are doubtful; see the notes after them.", "structure": {"cell": {"a": 7.902, "c": 4.368}, "sites": [["K", "3e", 0.5, 0, 0], ["Ru", "1b", 0, 0, 0.5], ["Cl", "2d", "1/3", "2/3", 0.479], ["F", "6i", 0.113, 0.887, 0.7411]], "relaxed_in": "r²SCAN", "before_relaxation": {"source": "a calculated one from the Alexandria database", "space_group": "C2/m", "cell": {"a": 15.722, "b": 7.651, "c": 4.586, "beta": 106.78}, "sites": [["K", "2a", 0, 0, 0], ["K", "4f", 0.25, 0.25, 0.5], ["Ru", "2d", 0, 0.5, 0.5], ["Cl", "4i", 0.1841, 0, 0.9303], ["F", "4i", 0.4016, 0, 0.1478], ["F", "8j", 0.0579, 0.3198, 0.339]]}}, "values": {"formation_energy_eV_per_atom": -2.301, "energy_above_hull_meV_per_atom": 33, "cohesive_energy_eV_per_atom": 3.69, "band_gap_eV": 1.3, "gap_is_direct": false, "least_direct_gap_eV": 1.31, "density_g_per_cm3": 2.83, "volume_Å3_per_atom": 19.69, "magnetic_order": "antiferromagnetic", "kind_of_order_is_decided_in_this_method": true, "net_moment_μB_per_formula_unit": 0.0, "dimensions_of_bonding": 3, "is_polar": false, "nearest_neighbours_Å": {"Ru–F": 1.87, "K–F": 2.95, "K–Cl": 3.1}, "neighbours": {"K": "4 F at 2.95 Å and 4 Cl (2 at 3.10 and 2 at 3.22 Å) [KF₄Cl₄ hexagonal bipyramid]", "Ru": "6 F at 1.87 Å [RuF₆ octahedron]", "Cl": "6 K (3 at 3.10 and 3 at 3.22 Å)", "F": "1 Ru at 1.87 Å and 2 K at 2.95 Å"}, "shortest_distances_of_other_pairs_Å": {"K–K": 3.95}, "lowest_mixture_of_other_formulas": [{"formula": "K2RuF6", "space_group": "P-3m1", "share_of_atoms": 0.75, "formation_energy_eV_per_atom": -2.597, "structure_is_by_analogy": true}, {"formula": "KCl3", "space_group": "Pnma", "share_of_atoms": 0.167, "formation_energy_eV_per_atom": -1.2, "structure_is_from": "our own calculations"}, {"formula": "KCl", "space_group": "Fm-3m", "share_of_atoms": 0.083, "formation_energy_eV_per_atom": -2.238, "structure_is_from": "the Materials Project"}], "energy_above_that_mixture_meV_per_atom": 33}, "notes_on_the_results": {"notes": ["DFT reaches this structure both by itself and after a learned potential has taken the relaxation's first steps. No distortion of lower symmetry was looked for, except any that an order of spins or orbitals brings, so the crystal may be unstable against one.", "The crystal's relaxation began in space group C2/m with 12 atoms in the primitive cell, and ended within 0.03 Å of the higher symmetry of space group P-3m1.", "Without a U, the gap in r²SCAN of a compound with moments on an open d shell can be several times too narrow."]}, "run_times": {"relaxation_and_ground_state": ["The learned potential PET-MAD, first guess at the structure, which DFT may not use (12 atoms): 20 s on 4 vCPUs (Intel Xeon).", "r²SCAN single point, 7 runs: from 8 s (12 atoms, 36 k-points, light settings) to 31 s (12 atoms, 45 k-points, spin-polarised) on 4 vCPUs (Intel Xeon), summing to 2.4 min.", "r²SCAN single point, 8 runs (spin-polarised): from 7 s (24 atoms, 25 k-points, light settings) to 28 s (24 atoms, 96 k-points) on 16 vCPUs, summing to 1.7 min.", "r²SCAN relaxation, 8 runs (spin-polarised): from 12 s (12 atoms, 36 k-points, 2 steps) to 40 s (24 atoms, 48 k-points, 8 steps) on 16 vCPUs (Intel Xeon), summing to 3.2 min.", "r²SCAN single point with band energies, 2 runs (24 atoms, 96 k-points, spin-polarised): 37 s (bands at 48 k-points) and 64 s (bands at 65 k-points) on 16 vCPUs (Intel Xeon).", "Together these used 1.9 vCPU-hours."]}}